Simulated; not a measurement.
{"formula": "Cu[B(OH)4]Cl", "space_group": "P4/n", "property": "refractive index and optical absorption", "method": {"name": "r²SCAN by independent particles, moved to HSE06's gap, without excitons, local fields, phonons or spin–orbit coupling", "program": "dft", "known_error": "We have no test on magnets, and in our tests on 54 other crystals with direct gaps over 1.2 eV, it missed the refractive index measured below the gap by 3% on average."}, "notes": ["The onsets share the error of HSE06's gap. In our tests on nine magnetic oxides of copper, HSE06's gap was always wider than the measured one, by 1.4 eV on average.", "The remaining notes are on the crystal's structure and ground state.", "r²SCAN can choose the wrong magnetic order, or give one to a crystal that really has none."], "caution": "Some of these results are doubtful; see the notes after them.", "values": {"refractive_index_at_long_wavelengths": 1.64, "electronic_permittivity": 2.69, "refractive_index_at_589_nm": 1.66, "refractive_index_at_589_nm_by_polarisation": {"across c": 1.69, "along c": 1.6}, "birefringence_at_long_wavelengths": 0.08, "birefringence_at_589_nm": 0.094, "abbe_number": 42, "onset_of_direct_absorption_at_1_per_μm_eV": 4.07, "onset_above_band_gap_eV": 0.04, "onset_of_direct_absorption_at_10_per_μm_eV": 4.77, "direct_absorption_at_589_nm_per_μm": 0, "efficiency_of_an_ideal_solar_cell_0.5_μm_thick_by_direct_absorption_percent": 0.0}, "measured": ["Measured: refractive index 1.692 (bandylite, at 589 nm, single listed value).", "Measured: refractive index 1.691 (bandylite, at 589 nm, in the basal plane).", "Measured: refractive index 1.641 (bandylite, at 589 nm, along c)."], "structure": {"origin_choice": 2, "cell": {"a": 6.131, "c": 5.672}, "sites": [["Cu", "2c", 0.25, 0.25, 0.1275], ["H", "8g", 0.0651, 0.5941, 0.245], ["B", "2a", 0.25, 0.75, 0], ["O", "8g", 0.0632, 0.8056, 0.8496], ["Cl", "2c", 0.25, 0.25, 0.6426]], "relaxed_in": "r²SCAN", "starting_structure": "a measured one from the Crystallography Open Database"}, "ground_state": {"method": "r²SCAN", "program": "dft", "energy_above_hull_meV_per_atom": 3, "magnetic_order": "antiferromagnetic"}, "notes_on_the_results": {"notes": ["Every transition is moved up by 2.52 eV, which makes the least direct gap 4.05 eV, as in HSE06. That is also its band gap, to within 0.02 eV.", "The transition across r²SCAN's least direct gap is forbidden or nearly so: its Kane energy 2|p|²/m is under 0.01 eV. No transition at that point up to 3.0 eV higher has a mean Kane energy of 1 eV.", "Some polarisation reaches 1 per μm at 4.05 eV, and at 4.24 eV all of them do, a spread of 0.19 eV. By axis, it is first reached at 4.06 eV across c and 4.24 eV along c.", "Up to 11 eV, the mean ε₂, smoothed, has peaks of 1.8 at 4.9 eV, 0.70 at 5.5 eV, 1.3 at 8.8 eV and 2.9 at 10.8 eV.", "The shift exceeds the gap that it corrects, so the strength of the absorption near the edge is uncertain. Where that absorption is strong, the index is uncertain too, even at long wavelengths. In a magnet one shift for all transitions is crude, and those within an ion's own shell, which colour many such crystals, are missing.", "The order of its spins splits polarisations that the given structure makes alike, so the spread of the onsets is unsure, and the birefringence may owe something to that order.", "The remaining notes are on the crystal's structure and ground state.", "Without a U, the gap in r²SCAN of a compound with moments on an open d shell can be several times too narrow."]}, "run_times": {"this_property": ["HSE06 single point with band energies (44 atoms, 16 k-points, bands at 2 k-points, spin-polarised): 77 s on 16 vCPUs (Intel Xeon).", "r²SCAN single point with independent-particle optics, 2 runs (44 atoms, 108 k-points, spin-polarised): 48 s (1 k-point for the optics, 57 empty bands) and 17 min (105 empty bands) on 16 vCPUs.", "Together these used 5.2 vCPU-hours."]}}